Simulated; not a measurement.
{"material": "amorphous SiO₂/largely crystalline HfO₂ with an oxide layer of 50% In and 50% Sr", "family": "dipole layers between amorphous silica and largely crystalline hafnia", "design": {"dopant": "Sr", "codopant": "In", "share": 50}, "added_cations_1e14_per_cm2": {"In": 3.63, "Sr": 3.63}, "method": "Learned potentials made this structure. NEP89 quenched the two films, and PET-MAD relaxed them, and then, with every mass set to 25 u, melted the middle of the stack at 5000 K, held it at 3200 K for 4.5 ps, cooled it to 1400 K in 9 ps and then to 100 K, and relaxed it. r²SCAN at 500 eV (PAW, Γ point, dipole correction) then relaxed it for up to 12 steps, towards 0.12 eV/Å. Atoms tagged 0 stayed where the potentials put them, and those tagged 2 moved as one body. The undoped stacks' and crystalline oxides' values were calculated beforehand in the DFT code, with the same PAW files. A threshold shift is the vacuum step of a blank, which is the same stack with a layer of HfO₂, less this stack's.", "check_against_measurements": "This method missed its check: for six elements, differences between mean shifts were 0.32 V off, where 0.25 was allowed and predicting no change gives 0.44. That supports a large change's direction, and not its size. The other quantities are unchecked. No measured shift was compared for In. Measured with Sr alone, in other stacks: the most negative of five caps of unknown dose (Kirsch et al., Applied Physics Letters, 2008), whose shifts were 0.25 to 0.6 V in size (Sivasubramani et al., VLSI Symposium 2007).", "limits": "There is no silicon channel, gate metal or fixed charge, and the layer was put at the interface by hand. The potentials have no explicit long-range electrostatics. PET-MAD's energies favour large dipoles more than r²SCAN's do, so it probably exaggerates differences between layers. The slab's free faces can set its gap. The melt's height is fixed by an assumed volume for each oxide, which the added thickness mostly repeats.", "note": "This is one small glass. Its step scatters from glass to glass by 0.6 to 1.2 V, depending on the layer, so only the mean of many is a prediction. A state's shares are as the DFT code divides it among the atoms, and another division would give other shares.", "zero_of_the_shifts": "The blank only adds HfO₂ to HfO₂, which should shift nothing, yet its vacuum step lies 0.26 ± 0.05 V from that of the stack with no layer, for an unknown cause. So the zero of these shifts is unsure by about that much, and those from the blank were mostly more negative than the measured ones.", "threshold_shift_of_all_cells_V": {"mean": -0.814, "standard_error": 0.07, "cells": 127, "mean_from_the_stack_with_no_layer": -0.549}, "r2SCAN": {"vacuum_step_hafnia_less_silica_eV": 1.597, "slab_gap_eV": 1.73, "highest_filled_state_shares": {"O": 0.95, "Si": 0.0, "Hf": 0.04, "In": 0.0, "Sr": 0.0}, "lowest_empty_state_shares": {"O": 0.52, "Si": 0.05, "Hf": 0.03, "In": 0.4, "Sr": 0.01}, "threshold_shift_V": -3.205, "largest_force_left_eV_per_angstrom": 0.079, "dopants": {"In": {"effective_coordination_number": 4.41, "oxygen_bond_angstrom": 2.113, "share_of_its_oxygens_on_Si": 0.35, "share_of_its_oxygens_on_Hf": 0.65}, "Sr": {"effective_coordination_number": 4.57, "oxygen_bond_angstrom": 2.51, "share_of_its_oxygens_on_Si": 0.58, "share_of_its_oxygens_on_Hf": 0.68}}, "Si_O_Si_bridges": 39, "oxygens_on_one_Si": 17, "O_O_bonds": 0}, "structure_from_the_learned_potentials": {"cell_angstrom": [10.5, 10.5, 29.0], "elements": "O O O Si O Si O Si O O O Si Si O Si O Si O O Si O O O Si Si O O O Si Si O Si O Si O Si O Si O Si O O Si O Si O O O O Si O O O O O O O O O O Si O Si O Si O O O O O Si O Hf Hf O Hf O O O O O O Hf O Hf Hf O Hf O Hf O O O O O Hf Hf Hf O O Hf O Hf O O O O Hf Hf O O O Hf O O O Hf O O Hf O O O Hf O O O O O O Hf O Hf O O O Hf O O Hf O O Hf O O In In Sr Sr O O O Sr O O Sr O O O O In In", "tags": "111010011010001111101001000000111001010101100100101101010011110010001110222112122122121111221112111212121121212122121122212221212111212212121221111111111111111111", "positions_angstrom": [[2.779, 5.725, 9.962], [4.057, 0.526, 15.269], [4.754, 0.008, 9.774], [3.048, 6.274, 8.45], [6.519, 8.271, 9.918], [3.704, 4.766, 5.985], [3.866, 1.414, 7.495], [5.358, 1.229, 14.703], [3.671, 1.031, 11.934], [5.513, 8.206, 5.37], [4.895, 5.222, 16.162], [8.765, 9.824, 6.303], [5.03, 0.634, 8.312], [2.208, 0.648, 5.546], [3.421, 10.496, 10.751], [6.159, 1.678, 16.078], [5.651, 7.875, 8.717], [0.764, 10.489, 12.356], [8.293, 1.656, 9.886], [8.962, 6.721, 6.494], [6.202, 6.088, 18.256], [8.94, 5.704, 7.774], [10.147, 10.12, 5.458], [5.695, 6.556, 16.783], [7.987, 1.631, 8.289], [7.657, 6.452, 5.523], [0.04, 3.918, 8.931], [5.44, 9.821, 7.42], [5.764, 9.775, 5.813], [8.961, 4.293, 8.57], [6.315, 0.106, 13.938], [7.921, 0.19, 13.776], [0.246, 1.403, 9.002], [3.611, 1.467, 5.895], [2.461, 5.691, 5.382], [7.728, 2.085, 16.107], [8.666, 0.412, 7.492], [8.638, 2.063, 11.408], [1.766, 6.825, 7.628], [0.972, 10.456, 9.026], [6.324, 6.992, 7.567], [8.075, 4.621, 9.858], [2.182, 4.737, 11.127], [6.371, 1.542, 8.362], [6.106, 6.777, 5.962], [0.362, 8.008, 12.396], [8.414, 3.063, 7.64], [5.112, 5.533, 5.559], [2.368, 0.462, 9.623], [1.471, 6.856, 6.02], [5.629, 4.063, 10.76], [0.371, 9.308, 10.03], [4.819, 0.511, 5.218], [1.025, 5.508, 11.906], [8.879, 8.308, 6.899], [3.022, 4.085, 12.419], [3.632, 4.993, 7.605], [3.628, 3.132, 5.572], [2.752, 9.089, 11.284], [10.21, 2.537, 11.337], [1.104, 9.165, 11.518], [5.395, 2.598, 13.825], [1.202, 9.896, 5.965], [1.726, 8.403, 5.485], [7.12, 4.534, 11.169], [1.096, 9.805, 7.569], [4.09, 7.516, 8.648], [7.354, 10.024, 5.486], [7.218, 5.831, 12.093], [1.96, 3.27, 10.361], [0.52, 2.726, 9.908], [10.402, 6.494, 5.752], [4.173, 9.416, 23.348], [9.429, 9.411, 23.36], [5.319, 0.663, 23.782], [2.238, 9.454, 19.479], [7.758, 3.266, 12.034], [0.393, 2.411, 21.963], [9.698, 6.59, 14.844], [5.645, 5.915, 21.963], [5.315, 4.166, 23.777], [2.72, 6.034, 18.026], [4.169, 5.912, 23.347], [8.175, 2.411, 21.777], [2.967, 4.51, 16.652], [1.51, 0.663, 22.245], [9.294, 4.213, 19.39], [9.049, 7.625, 16.512], [4.085, 8.991, 19.338], [7.893, 5.718, 19.442], [0.396, 9.413, 21.965], [8.171, 5.914, 21.776], [2.345, 9.842, 17.381], [2.955, 2.61, 17.813], [7.148, 0.668, 20.046], [1.505, 7.662, 22.241], [8.143, 2.46, 19.708], [2.466, 1.191, 16.363], [7.029, 7.658, 20.16], [2.879, 0.668, 23.721], [0.329, 9.66, 14.204], [0.072, 7.657, 23.775], [0.693, 5.972, 18.919], [5.315, 7.663, 23.778], [9.99, 9.526, 16.081], [2.244, 5.816, 15.248], [8.133, 0.663, 23.738], [8.732, 8.8, 19.882], [4.17, 2.412, 23.35], [4.664, 7.818, 16.781], [2.918, 5.909, 21.758], [1.863, 0.859, 20.04], [1.506, 4.161, 22.243], [2.924, 9.424, 21.76], [1.622, 8.24, 14.629], [5.65, 9.416, 21.968], [1.206, 2.572, 19.081], [6.845, 4.074, 20.122], [2.876, 4.164, 23.716], [9.427, 2.408, 23.36], [0.39, 5.91, 21.96], [9.554, 7.03, 19.771], [8.13, 7.664, 23.733], [6.761, 4.164, 22.259], [0.072, 4.16, 23.778], [0.628, 1.601, 17.214], [2.923, 2.411, 21.759], [0.494, 7.284, 17.284], [2.876, 7.665, 23.71], [8.174, 9.063, 17.919], [9.786, 0.246, 17.712], [7.033, 6.927, 15.877], [9.424, 5.909, 23.359], [9.916, 1.616, 19.436], [8.129, 4.162, 23.733], [8.179, 9.421, 21.777], [0.911, 6.311, 13.824], [0.076, 0.66, 23.78], [10.468, 9.577, 19.127], [6.765, 0.664, 22.262], [8.48, 1.167, 14.964], [5.649, 2.413, 21.969], [6.76, 7.664, 22.26], [1.474, 4.304, 20.046], [8.721, 9.295, 13.747], [1.516, 2.78, 13.664], [9.872, 4.588, 16.119], [8.297, 7.918, 11.601], [4.274, 6.649, 19.799], [0.897, 4.323, 17.46], [8.316, 0.786, 12.31], [1.202, 0.939, 14.681], [6.583, 4.915, 14.358], [1.671, 7.552, 20.051], [8.908, 5.907, 17.554], [5.793, 9.933, 18.156], [0.212, 4.281, 14.194], [8.166, 1.618, 17.589], [8.052, 3.621, 15.802], [2.755, 3.0, 15.287], [2.513, 7.761, 16.553], [4.61, 2.81, 11.948]]}, "structure_after_r2SCAN": {"cell_angstrom": [10.5, 10.5, 29.0], "elements": "O O O Si O Si O Si O O O Si Si O Si O Si O O Si O O O Si Si O O O Si Si O Si O Si O Si O Si O Si O O Si O Si O O O O Si O O O O O O O O O O Si O Si O Si O O O O O Si O Hf Hf O Hf O O O O O O Hf O Hf Hf O Hf O Hf O O O O O Hf Hf Hf O O Hf O Hf O O O O Hf Hf O O O Hf O O O Hf O O Hf O O O Hf O O O O O O Hf O Hf O O O Hf O O Hf O O Hf O O In In Sr Sr O O O Sr O O Sr O O O O In In", "tags": "111010011010001111101001000000111001010101100100101101010011110010001110222112122122121111221112111212121121212122121122212221212111212212121221111111111111111111", "positions_angstrom": [[2.809, 5.72, 9.953], [4.332, 0.465, 15.305], [4.785, -0.013, 9.762], [3.048, 6.274, 8.45], [6.542, 8.175, 9.973], [3.704, 4.766, 5.985], [3.866, 1.414, 7.495], [5.62, 1.172, 14.725], [3.743, 0.981, 11.94], [5.513, 8.206, 5.37], [5.129, 5.269, 16.121], [8.765, 9.824, 6.303], [5.03, 0.634, 8.312], [2.208, 0.648, 5.546], [3.462, 10.468, 10.752], [6.452, 1.639, 16.075], [5.662, 7.794, 8.78], [0.882, 10.438, 12.307], [8.331, 1.636, 9.866], [8.962, 6.721, 6.494], [6.422, 6.189, 18.204], [8.94, 5.704, 7.774], [10.147, 10.12, 5.458], [5.906, 6.632, 16.726], [7.987, 1.631, 8.289], [7.657, 6.452, 5.523], [0.04, 3.918, 8.931], [5.44, 9.821, 7.42], [5.764, 9.775, 5.813], [8.961, 4.293, 8.57], [6.556, 0.038, 13.967], [8.149, 0.162, 13.756], [0.302, 1.407, 8.945], [3.611, 1.467, 5.895], [2.461, 5.691, 5.382], [8.018, 2.072, 16.072], [8.666, 0.412, 7.492], [8.727, 2.024, 11.383], [1.766, 6.825, 7.628], [1.012, 10.458, 9.03], [6.324, 6.992, 7.567], [8.086, 4.631, 9.85], [2.259, 4.678, 11.105], [6.371, 1.542, 8.362], [6.106, 6.777, 5.962], [0.486, 7.915, 12.318], [8.414, 3.063, 7.64], [5.112, 5.533, 5.559], [2.409, 0.46, 9.625], [1.471, 6.856, 6.02], [5.699, 3.989, 10.773], [0.417, 9.293, 10.002], [4.819, 0.511, 5.218], [1.086, 5.397, 11.896], [8.879, 8.308, 6.899], [3.132, 4.032, 12.361], [3.632, 4.993, 7.605], [3.628, 3.132, 5.572], [2.821, 9.03, 11.208], [10.284, 2.505, 11.285], [1.176, 9.105, 11.476], [5.622, 2.523, 13.821], [1.202, 9.896, 5.965], [1.726, 8.403, 5.485], [7.172, 4.489, 11.183], [1.096, 9.805, 7.569], [4.09, 7.516, 8.648], [7.354, 10.024, 5.486], [7.276, 5.778, 12.111], [2.033, 3.255, 10.269], [0.578, 2.721, 9.868], [10.402, 6.494, 5.752], [4.521, 9.447, 23.314], [9.778, 9.442, 23.326], [5.667, 0.694, 23.748], [2.53, 9.484, 19.455], [7.862, 3.231, 12.013], [0.741, 2.442, 21.93], [9.875, 6.642, 14.771], [5.993, 5.946, 21.929], [5.664, 4.197, 23.744], [2.99, 6.064, 17.985], [4.517, 5.943, 23.314], [8.523, 2.442, 21.744], [3.222, 4.538, 16.624], [1.858, 0.694, 22.212], [9.634, 4.309, 19.328], [9.265, 7.648, 16.478], [4.365, 9.04, 19.235], [8.159, 5.766, 19.378], [0.744, 9.444, 21.931], [8.519, 5.946, 21.743], [2.524, 9.852, 17.337], [3.273, 2.634, 17.762], [7.54, 0.682, 19.983], [1.853, 7.693, 22.208], [8.492, 2.501, 19.69], [2.748, 1.205, 16.356], [7.34, 7.69, 20.117], [3.227, 0.699, 23.687], [0.577, 9.666, 14.209], [0.42, 7.688, 23.742], [1.0, 5.982, 18.975], [5.663, 7.694, 23.745], [10.27, 9.544, 16.053], [2.421, 5.785, 15.203], [8.482, 0.694, 23.705], [9.007, 8.849, 19.84], [4.518, 2.443, 23.316], [4.85, 7.867, 16.692], [3.266, 5.94, 21.725], [2.209, 0.895, 19.98], [1.855, 4.192, 22.209], [3.272, 9.455, 21.727], [1.848, 8.216, 14.54], [5.998, 9.447, 21.935], [1.55, 2.605, 19.057], [7.181, 4.102, 20.064], [3.224, 4.195, 23.683], [9.775, 2.44, 23.326], [0.738, 5.941, 21.926], [9.833, 7.07, 19.667], [8.478, 7.695, 23.7], [7.109, 4.195, 22.226], [0.42, 4.191, 23.744], [0.924, 1.656, 17.153], [3.271, 2.442, 21.726], [0.696, 7.222, 17.234], [3.224, 7.696, 23.677], [8.468, 9.115, 17.866], [10.124, 0.268, 17.69], [7.224, 7.014, 15.802], [9.773, 5.94, 23.325], [10.26, 1.68, 19.379], [8.477, 4.193, 23.7], [8.527, 9.452, 21.744], [1.066, 6.285, 13.806], [0.425, 0.691, 23.747], [10.764, 9.611, 19.119], [7.113, 0.695, 22.229], [8.744, 1.19, 14.878], [5.998, 2.444, 21.936], [7.108, 7.695, 22.226], [1.823, 4.333, 20.021], [8.961, 9.283, 13.75], [1.683, 2.819, 13.745], [10.108, 4.594, 16.211], [8.398, 7.848, 11.736], [4.567, 6.695, 19.776], [1.194, 4.327, 17.468], [8.44, 0.726, 12.255], [1.494, 0.916, 14.641], [6.841, 4.914, 14.402], [1.985, 7.57, 20.014], [9.007, 5.915, 17.443], [6.1, 10.004, 18.125], [0.356, 4.274, 14.249], [8.506, 1.621, 17.533], [8.306, 3.612, 15.784], [3.044, 3.002, 15.244], [2.713, 7.768, 16.52], [4.721, 2.741, 12.014]]}, "run_times": ["melt and quench of 2 cells with the learned potential PET-MAD, 64 runs (162 atoms): 3,182 to 5,678 s each on 4 vCPUs (AMD EPYC, Intel Xeon).", "r²SCAN relaxation, 128 runs (162 atoms): 132 to 921 s each on 16 vCPUs (AMD EPYC, Intel Xeon).", "HSE06 single point, 4 runs (162 atoms): 503 to 770 s each on 16 vCPUs (AMD EPYC)."]}